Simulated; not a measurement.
{"formula": "OsTe2", "space_group": "Pa-3", "property": "relaxed structure and ground state", "method": {"name": "vdW-DF3-opt2", "program": "VASP 6.6.1", "in_general": "The crystal is relaxed with density functional theory in VASP, a plane-wave PAW code, using vdW-DF3-opt2, a nonlocal van der Waals functional, with spin. DFT starts from a learned potential's guess (PET-MAD or PET-OMat) where that lies near the starting structure, and from the starting structure too where the guess goes far. A few collinear magnetic orders are tried wherever a moment survives, and the relaxation keeps the starting symmetry unless such an order lowers it. All this is at 0 K, for perfectly ordered crystals, without zero-point energy, spin–orbit coupling or a Hubbard U. VASP gives the energies, forces and stresses, and our own optimiser moves the atoms and the cell, with the stress corrected for the finite cutoff."}, "values": {"volume_Å3_per_atom": 22.29, "density_g_per_cm3": 11.06, "formation_energy_eV_per_atom": -0.059, "band_gap_eV": 0.0, "magnetic_order": "none"}, "structure": {"cell": {"a": 6.444}, "sites": [["Os", "4a", 0, 0, 0], ["Te", "8c", 0.3717, 0.3717, 0.3717]], "relaxed_in": "vdW-DF3-opt2", "starting_structure": "a measured one from the Crystallography Open Database", "before_relaxation": {"space_group": "Pa-3", "cell": {"a": 6.397}, "sites": [["Os", "4a", 0, 0, 0], ["Te", "8c", 0.3729, 0.3729, 0.3729]]}}, "measured": ["Measured at an unlisted temperature: a = 6.397 Å (Stingl et al., Zeitschrift für Kristallographie 202, 163, 1992; COD 8104490). The relaxed volume is 2.2% larger. In the measured cell, the relaxed fractional coordinates put every atom within 0.02 Å of its measured place."], "notes_on_the_results": {"notes": ["Relaxed OsTe₂: space group Pa-3, 12 atoms in the primitive cell, 22.29 Å³ per atom, 11.06 g/cm³", "Neighbours: Os has 6 Te at 2.67 Å [OsTe₆ octahedron, angles 84 to 96°]. Te has 3 Os at 2.67 Å and 1 Te at 2.86 Å.", "Formation energy: −0.059 eV per atom, from hcp Os (space group P6_3/mmc) and trigonal Te (space group P3_121).", "Magnetism: no moments. No lower state came from starting with parallel spins.", "Band gap (vdW-DF3-opt2): none, as the valence and conduction bands overlap, by at least 0.19 eV. The density of states at the Fermi level, averaged over about 0.1 eV, is 0.06 per eV per atom."]}, "run_times": {"this_calculation": ["VASP, vdW-DF3-opt2 single point, 4 runs (12 atoms): from 24 s (5×5×5 k-mesh, light settings) to 70 s (250 k-points) on 16 vCPUs, summing to 3.5 min.", "The learned potential PET-OMat, finite-difference Hessian to precondition DFT's relaxation (12 atoms): 8 s on 4 vCPUs (AMD EPYC).", "VASP, vdW-DF3-opt2 relaxation (12 atoms, 5×5×5 k-mesh, 3 steps): 1.8 min on 16 vCPUs (AMD EPYC).", "VASP, vdW-DF3-opt2 single point with band energies (12 atoms, 250 k-points, bands at 135 k-points): 3.8 min on 16 vCPUs (Intel Xeon).", "Together these used 2.4 vCPU-hours."]}}